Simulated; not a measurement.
{"formula": "Sr2Pt3AgBi4", "space_group": "P-4m2", "property": "Bader charges", "method": {"name": "r²SCAN+rVV10, with Bader's analysis of the density", "program": "our DFT code", "known_error": "In our tests on over 100 crystals, our DFT code's and VASP's mean charges of an element differed by 0.01 e in the median, and by about 0.3 e at most, in perchlorates, where our DFT code's match a calculation with all the electrons."}, "notes": ["Sites are numbered by element in the order of the structure's list, and are given only where an element's atoms differ by 0.05 e or more.", "A Bader charge is not an oxidation state: in a salt it's usually smaller, and in an alloy it also counts how the atoms share the space.", "Our own script averages the atoms' charges, and gives any maximum of the density on a bond between two like atoms of a non-metal or metalloid to those atoms.", "Electrons between the atoms, as in an electride, count as an atom's unless the density has a maximum there.", "The values leave out spin–orbit coupling."], "values": {"mean_charges_e": {"Sr": 1.45, "Pt": -1.11, "Ag": -0.22, "Bi": 0.16}, "charges_of_unlike_sites_e": {"Pt1": -1.01, "Pt2": -1.16, "Bi1": 0.33, "Bi2": 0.32, "Bi3": -0.01}, "mean_basin_volumes_Å3": {"Sr": 20.7, "Pt": 28.2, "Ag": 22.2, "Bi": 27.3}}, "structure": {"cell": {"a": 4.81, "c": 11.117}, "sites": [["Sr", "2g", 0, 0.5, 0.2392], ["Pt", "1a", 0, 0, 0], ["Pt", "2g", 0, 0.5, 0.625], ["Ag", "1b", 0.5, 0.5, 0], ["Bi", "1c", 0.5, 0.5, 0.5], ["Bi", "1d", 0, 0, 0.5], ["Bi", "2g", 0, 0.5, 0.8666]], "relaxed_in": "r²SCAN+rVV10", "starting_structure": "a calculated one from the Alexandria database"}, "ground_state": {"method": "r²SCAN+rVV10", "program": "our DFT code", "energy_above_hull_meV_per_atom": 52, "magnetic_order": "none"}, "run_times": {"this_property": ["Our DFT code, r²SCAN+rVV10 single point with Bader charges (10 atoms, 384 k-points): 55 s on 4 vCPUs (AMD EPYC)."]}}